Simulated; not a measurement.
{"formula": "Pu2Rh3Al", "space_group": "R-3m", "property": "electric field gradients and quadrupole couplings", "method": {"name": "r²SCAN", "program": "dft", "known_error": "In our tests on 74 crystals, none a known magnet or with a U, 83 quadrupole couplings lay typically 10% from the measured ones, but small ones can be far off, and in four salts with nearly degenerate d orbitals Fe's Mössbauer splittings were mostly 1.6 to 3 times too large."}, "notes": ["The gradients are for atoms at rest. Vzz is the tensor's principal value of largest size. A coupling is the size of eQVzz/h, for the isotope's tabulated quadrupole moment Q (Stone, IAEA, INDC(NDS)-0833, 2021).", "Spin–orbit coupling is left out, which can move the gradients at and beside Pu. In our tests it moved some heavy elements' by next to nothing, and Bi's in Bi₂Se₃ by over half.", "The remaining notes are on the crystal's structure and ground state.", "A partly filled 5f shell has several states in r²SCAN, and a calculation can end in one that is up to 0.1 eV per atom above the lowest, with another gap and another ranking of the magnetic orders. In our tests, r²SCAN's volumes for metals with moments on plutonium ran from 6% too small to 10% too large.", "The ground state's moments on plutonium are the spins alone, without the orbital moments that spin–orbit coupling brings. The real moments on plutonium, and their order, may be quite different, and in many such metals they vanish.", "DFT can miss strong correlation in the 5f bands of plutonium, so the real states at the Fermi level may be quite different.", "r²SCAN can give a metal moments that are too large, or that the real one lacks, and can choose the wrong order."], "caution": "Some of these results are doubtful; see the notes after them.", "values": {"sites": {"Pu": {"Vzz_1e21_V_per_m2": null}, "Rh": {"Vzz_1e21_V_per_m2": 13.6, "asymmetry": 0.73}, "Al": {"Vzz_1e21_V_per_m2": -2.73, "asymmetry": 0.09, "Vzz_axis": "along c", "isotope": "27Al", "quadrupole_coupling_size_MHz": 9.67, "highest_NQR_line_MHz": 2.9}}}, "structure": {"cell": {"a": 5.672, "c": 11.448}, "sites": [["Pu", "6c", 0, 0, 0.3754], ["Rh", "9d", 0.5, 0, 0.5], ["Al", "3a", 0, 0, 0]], "relaxed_in": "r²SCAN", "starting_structure": "a guess, made by putting other elements into another crystal's structure, and relaxing or resizing it with learned potentials"}, "ground_state": {"method": "r²SCAN", "program": "dft", "energy_above_hull_meV_per_atom": 0, "magnetic_order": "antiferromagnetic"}, "notes_on_the_results": {"notes": ["In 10²¹ V/m², Vzz comes out as +23.1 (asymmetry 0.19) at Pu. That isn't given as a value, since the f shell may be partly filled, and this calculation can't be relied on for which of its orbitals are filled.", "By Löwdin's projections, Al's p orbital along the axis of Vzz holds 0.78 electrons, and the two across it 0.65 each on average. These counts move charge from anions to cations, so they compare only between sites with like neighbours, and to about 0.03 electron. In our tests an imbalance of under 0.2 electron followed the gradient poorly.", "At Rh, a coarser mesh of k-points may change the gradient by up to a quarter, or by 0.04 × 10²¹ V/m² where it is small.", "The gradients are those of the magnetic state, whose order, uneven filling of the orbitals or slight distortion can give a site a gradient or an asymmetry that the structure's symmetry forbids. Where it makes a site's atoms differ, the largest is given. Vzz runs from +11.6 to +13.6 at Rh. An NQR line leaves out the hyperfine field of that order, which would split it.", "The remaining notes are on the crystal's structure and ground state.", "Learned potentials relaxed some other structures of this formula and put them higher, and DFT didn't calculate them, so one may still be lower.", "In its magnetic order, a distortion strains the crystal by up to 0.9% and shifts atoms by up to 0.03 Å, which is averaged out in the structure that is given."]}, "run_times": {"this_property": ["r²SCAN single point with electric field gradients, 2 runs (12 atoms, spin-polarised): 91 s (500 k-points) and 2.6 min (1,014 k-points) on 16 vCPUs (Intel Xeon).", "r²SCAN single point (12 atoms, 500 k-points, spin-polarised): 89 s on 16 vCPUs (Intel Xeon).", "Together these used 89 vCPU-minutes."]}}